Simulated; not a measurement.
{"formula": "SrRh6Si3As", "space_group": "P-6m2", "property": "orbital make-up of the electronic states", "method": {"name": "r²SCAN, with Löwdin's projections of the states", "program": "our DFT code", "known_error": "In our tests on 61 crystals, our DFT code and VASP agreed within 0.05 eV on a centre and 1 point on a share nine times in ten, but another choice of orbitals often changes a share by 10 to 60% of itself, and typically moves a centre by 0.1 eV, or by 0.3 for an early metal's d and 0.7 for a metal's p."}, "notes": ["Our DFT code projects the states on free atoms' orbitals, made orthogonal by Löwdin's method, and our own script averages over energy, so counts and shares are approximate.", "A shell's centre is the mean energy of the middle 80% of its filled states, over all its element's atoms, and its marks are the means around their 10% and 90% points. Its count includes its share of the bonds, so a formally empty shell has one too.", "Energies are from the Fermi level, and states are counted down to −12 eV, or −17 for Si 3p, As 4s and As 4p. A shell may have gaps between its marks, so its centre is a mean and needn't be a level. Weight in a distant band can pull a mark far out, and the centre too.", "Densities of states are of both spins, and are converged to about 5%, except beside narrow peaks and in dips. Those at the Fermi level are averaged over about 0.1 eV, so beside a steep edge they take in its tail.", "The rest of the states lies in shells that aren't named, such as most elements' outer s, or in no orbital, as between the atoms. Most metals' empty p shells aren't projected on, so their neighbours' counts and shares take in part of that weight.", "The empty d shell of Sr is projected on for the shares, and not for the counts.", "The d shell of Sr is wide enough to take in part of the neighbours' states, so its weight at the Fermi level can be too high."], "values": {"filled_shells": {"Rh 4d": {"electrons_per_atom": 8.4, "centre_eV": -2.86, "lower_mark_eV": -5.4, "upper_mark_eV": -1.1}, "Si 3p": {"electrons_per_atom": 2.7, "centre_eV": -4.04, "lower_mark_eV": -7.0, "upper_mark_eV": -1.3}, "As 4s": {"electrons_per_atom": 1.5, "centre_eV": -12.9, "lower_mark_eV": -13.3, "upper_mark_eV": -6.4}, "As 4p": {"electrons_per_atom": 3.3, "centre_eV": -5.7, "lower_mark_eV": -6.8, "upper_mark_eV": -2.4}}, "states_at_the_fermi_level_per_eV_per_atom": 0.32, "mean_states_per_eV_per_atom_in_ranges_from_the_fermi_level": {"−1.5 to 0 eV": 0.69, "−0.3 to 0 eV": 0.35, "0 to 0.3 eV": 0.29, "0 to 1.5 eV": 0.36}, "shares_at_the_fermi_level_percent": {"Rh 4d": 63, "Si 3p": 13, "Sr 4d": 7, "As 4p": 4, "As 4s": 2, "the rest": 10}, "states_at_the_fermi_level_per_eV_per_atom_of_its_element": {"Sr 4d": 0.24, "Rh 4d": 0.38, "Si 3p": 0.16, "As 4s": 0.073, "As 4p": 0.14}}, "structure": {"cell": {"a": 7.059, "c": 3.827}, "sites": [["Sr", "1a", 0, 0, 0], ["Rh", "3j", 0.5344, 0.4656, 0], ["Rh", "3k", 0.1984, 0.8016, 0.5], ["Si", "3k", 0.7977, 0.2023, 0.5], ["As", "1c", "1/3", "2/3", 0]], "relaxed_in": "r²SCAN", "starting_structure": "a calculated one from the Open Quantum Materials Database"}, "ground_state": {"method": "r²SCAN", "program": "our DFT code", "energy_above_hull_meV_per_atom": 60, "magnetic_order": "none"}, "notes_on_the_results": {"notes": ["Within 1.5 eV of the Fermi level the density of states, per eV and atom and averaged over about 0.1 eV, is highest (1.78) at the lower end of that range. Within 1.5 eV of the Fermi level it is lowest (0.28) at +0.20 eV."]}, "run_times": {"this_property": ["Our DFT code, r²SCAN single point with density of states, 2 runs (11 atoms, 324 k-points, 2,057-point k-mesh for the density of states): 25 to 36 s each on 16 vCPUs (AMD EPYC).", "Of these, the runs added for the analysis of the shells (methods run: r²SCAN) used 9.6 vCPU-minutes.", "Of these, the runs added for the analysis of the Fermi level (methods run: r²SCAN) used 6.7 vCPU-minutes.", "A calculation may also rest on runs that weren't added for it."]}}